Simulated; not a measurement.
{"formula": "LaYPTe", "space_group": "R3m", "property": "orbital make-up of the electronic states", "method": {"name": "r²SCAN+rVV10, with Löwdin's projections of the states", "program": "our DFT code", "known_error": "In our tests on 61 crystals, our DFT code and VASP agreed within 0.05 eV on a centre and 1 point on a share nine times in ten, but another choice of orbitals often changes a share by 10 to 60% of itself, and typically moves a centre by 0.1 eV, or by 0.3 for an early metal's d and 0.7 for a metal's p."}, "notes": ["Our DFT code projects the states on free atoms' orbitals, made orthogonal by Löwdin's method, and our own script averages over energy, so counts and shares are approximate.", "A shell's centre is the mean energy of the middle 80% of its filled states, over all its element's atoms, and its marks are the means around their 10% and 90% points. Its count includes its share of the bonds, so a formally empty shell has one too.", "Densities of states are of both spins, and are converged to about 5%, except beside narrow peaks and in dips. Those at the Fermi level are averaged over about 0.1 eV, so beside a steep edge they take in its tail.", "The rest of the states lies in shells that aren't named, such as most elements' outer s, or in no orbital, as between the atoms. Most metals' empty p shells aren't projected on, so their neighbours' counts and shares take in part of that weight.", "The d shells of La and Y are wide enough to take in part of the neighbours' states, so their weight in the filled states and at the Fermi level can be too high.", "The f shell of La is empty in the free atom, so its count is mixed in from other states, and its weight in the filled states and at the Fermi level depends much on the projection.", "These states are calculated without spin–orbit coupling, which would split Te 5p."], "values": {"filled_shells": {"La 5d": {"electrons_per_atom": 2.1, "centre_eV": null, "lower_mark_eV": null, "upper_mark_eV": -0.3}, "La 4f": {"electrons_per_atom": 0.2, "centre_eV": -2.34, "lower_mark_eV": -5.4, "upper_mark_eV": -0.5}, "Y 4d": {"electrons_per_atom": 2.0, "centre_eV": null, "lower_mark_eV": null, "upper_mark_eV": -0.2}, "P 3p": {"electrons_per_atom": 3.8, "centre_eV": -2.82, "lower_mark_eV": -4.1, "upper_mark_eV": -2.0}, "Te 5s": {"electrons_per_atom": 1.6, "centre_eV": -11.67, "lower_mark_eV": -12.0, "upper_mark_eV": -10.9}, "Te 5p": {"electrons_per_atom": 4.5, "centre_eV": -3.26, "lower_mark_eV": -4.5, "upper_mark_eV": -2.0}}, "states_at_the_fermi_level_per_eV_per_atom": 0.56, "mean_states_per_eV_per_atom_in_ranges_from_the_fermi_level": {"−1.5 to 0 eV": 0.17, "−0.3 to 0 eV": 0.5, "0 to 0.3 eV": 0.5, "0 to 1.5 eV": 0.56}, "shares_at_the_fermi_level_percent": {"Y 4d": 44, "La 5d": 40, "La 4f": 4, "P 3p": 3, "Te 5p": 3, "the rest": 6}, "states_at_the_fermi_level_per_eV_per_atom_of_its_element": {"La 5d": 0.89, "La 4f": 0.092, "Y 4d": 0.99, "P 3p": 0.061, "Te 5s": 0.004, "Te 5p": 0.058}}, "structure": {"cell": {"a": 4.175, "c": 22.462}, "sites": [["La", "3a", 0, 0, 0], ["Y", "3a", 0, 0, 0.1929], ["P", "3a", 0, 0, 0.5933], ["Te", "3a", 0, 0, 0.4337]], "relaxed_in": "r²SCAN+rVV10", "starting_structure": "a calculated one from the Alexandria database"}, "ground_state": {"method": "r²SCAN+rVV10", "program": "our DFT code", "energy_above_hull_meV_per_atom": 94, "magnetic_order": "none"}, "notes_on_the_results": {"notes": ["Part of La 5d lies far down, among the s bands, which pull its lower mark down to −8.4 eV, and can pull its centre too, which comes out at −2.94 eV, so neither is given as a value.", "Part of Y 4d lies far down, among the s bands, which pull its lower mark down to −8.3 eV, and can pull its centre too, which comes out at −2.82 eV, so neither is given as a value.", "Energies are from the Fermi level, and states are counted down to −12 eV, or −17 for La 5d, Y 4d, P 3p, Te 5s and Te 5p. A shell may have gaps between its marks, so its centre is a mean and needn't be a level. Weight in a distant band can pull a mark far out, and the centre too.", "Within 1.5 eV of the Fermi level the density of states, per eV and atom and averaged over about 0.1 eV, is highest (1.42) at +1.35 eV. Unaveraged, it is under 0.002, as in a gap or a very light band, from about −1.48 to −0.83 eV."]}, "run_times": {"this_property": ["Our DFT code, r²SCAN+rVV10 single point with density of states (4 atoms, 10×10×10 k-mesh, 18×18×18 k-mesh for the density of states): 25 s on 16 vCPUs (AMD EPYC)."]}}